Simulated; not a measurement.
{"formula": "Na3UV2S6", "space_group": "C2/m", "property": "a calculation that gave no result", "of": {"calculation": "a fit to the energies of spin orders", "settings": {"transition": "Curie"}}, "method": {"name": "a fit to the energies of spin orders, for the crystal as relaxed in r²SCAN", "program": "The DFT code for the ground state"}, "notes": ["The remaining notes are on the crystal's structure and ground state.", "A partly filled 5f shell has several states in r²SCAN, and a calculation can end in one that is up to 0.1 eV per atom above the lowest, with another gap and another ranking of the magnetic orders.", "The ground state's moments on uranium are the spins alone, without the orbital moments that spin–orbit coupling brings. The real moments on uranium, and their order, may be quite different, or they may vanish.", "r²SCAN puts the filled 5f levels of uranium too high and the empty ones too low, so the real gap may be much wider than r²SCAN's.", "r²SCAN can choose the wrong magnetic order, or give one to a crystal that really has none."], "caution": "Some of these results are doubtful; see the notes after them.", "structure": {"cell": {"a": 6.437, "b": 11.147, "c": 6.951, "beta": 108.06}, "sites": [["Na", "2a", 0, 0, 0], ["Na", "4g", 0, 0.3354, 0], ["U", "2d", 0, 0.5, 0.5], ["V", "4h", 0, 0.1668, 0.5], ["S", "4i", 0.2213, 0, 0.7153], ["S", "8j", 0.2471, 0.3247, 0.7149]], "relaxed_in": "r²SCAN", "starting_structure": "a calculated one from the Alexandria database"}, "ground_state": {"method": "r²SCAN", "program": "dft", "energy_above_hull_meV_per_atom": 0, "magnetic_order": "ferromagnetic", "kind_of_order_is_decided_in_this_method": false}, "notes_on_the_results": {"notes": ["Those differ slightly, which adds to the error of any difference between the runs, and can by itself fail a check.", "The calculation in r²SCAN gave no ordering temperature. The couplings were to be fitted to the energies of collinear orders. 15 runs were made, in cells of up to 24 atoms, of which 7 are left out, for moments that changed their sizes or directions. The k-meshes have 48 to 84 points. That leaves too few to fix the couplings, so there are no values. Spins that turn over or change size with their order don't follow a Heisenberg model.", "The remaining notes are on the crystal's structure and ground state.", "The magnetic order is undecided, since the lowest states are too close to rank with confidence."]}, "run_times": {"this_calculation": ["r²SCAN single point, 9 runs (24 atoms, 48 k-points, spin-polarised): 18 to 35 s each on 16 vCPUs (Intel Xeon), summing to 3.9 min.", "r²SCAN single point, 3 runs (12 atoms, 84 k-points, spin-polarised): 42 to 65 s each on 4 vCPUs (Intel Xeon), summing to 2.8 min.", "r²SCAN single point, 3 runs (24 atoms, 48 k-points, spin-polarised): 38 to 83 s each on 16 vCPUs (Intel Xeon), summing to 3.0 min.", "Together these used 2.0 vCPU-hours."]}}